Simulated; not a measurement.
{"formula": "TlSrCrCl6", "space_group": "P-31c", "property": "relaxed structure and formation energy", "method": {"name": "r²SCAN+U+rVV10 (U = 1 eV on Cr)", "program": "our DFT code", "known_error": "On oxides and halides with a U in our tests, it missed measured formation enthalpies by 0.03 eV per atom and volumes by 2% on average. Its competing phases and elements may have used any of our builds. Put on one zero, their energies agreed within 0.13 meV per atom in nine of ten, but about one magnetic run in fifty ended in another state."}, "notes": ["A learned potential took the relaxation's first steps, and DFT finished it. No distortion of lower symmetry was looked for, except any that an order of spins or orbitals brings, so the crystal may be unstable against one.", "The values with spin–orbit coupling rest on a further run, with no atom moved and the spins started along c. All the others leave it out. In our tests on six compounds, our DFT code and VASP differed by 0.01 eV per atom on average in the coupling's effect on the formation energy.", "The hull is built from a list of measured and predicted phases of these elements, in the same method. Most of those were relaxed by a learned potential and then loosely by DFT, which in a few left the potential's cell as it was.", "The energies of the metals with a U, and of O₂, F₂ and Cl₂, each have a shift that is fitted to measured formation enthalpies.", "Our list of phases has no other structure of this formula, so none was compared.", "Its gap is called direct or indirect in the zone of the magnetic cell, which is twice as large as the crystal's primitive cell and folds its bands.", "In our tests on five chlorides and bromides, the gap in r²SCAN with a U was up to 1.5 eV too narrow.", "r²SCAN+U+rVV10 can choose the wrong magnetic order, or give one to a crystal that really has none."], "caution": "Some of these results are doubtful; see the notes after them.", "structure": {"cell": {"a": 7.02, "c": 12.345}, "sites": [["Tl", "2b", 0, 0, 0], ["Sr", "2c", "1/3", "2/3", 0.25], ["Cr", "2d", "2/3", "1/3", 0.25], ["Cl", "12i", 0.0552, 0.3983, 0.6376]], "relaxed_in": "r²SCAN+U+rVV10 (U = 1 eV on Cr)", "before_relaxation": {"source": "a calculated one from the Alexandria database", "space_group": "P-31c", "cell": {"a": 7.05, "c": 13.149}, "sites": [["Tl", "2b", 0, 0, 0], ["Sr", "2c", "1/3", "2/3", 0.25], ["Cr", "2d", "2/3", "1/3", 0.25], ["Cl", "12i", 0.0562, 0.3976, 0.6439]]}}, "values": {"formation_energy_eV_per_atom": -1.788, "energy_above_hull_meV_per_atom": 77, "band_gap_eV": 2.23, "gap_is_direct": false, "least_direct_gap_eV": 2.25, "density_g_per_cm3": 3.51, "volume_Å3_per_atom": 29.27, "magnetic_order": "antiferromagnetic", "kind_of_order_is_decided_in_this_method": false, "net_moment_μB_per_formula_unit": 0.0, "formation_energy_with_spin_orbit_eV_per_atom": -1.767, "band_gap_with_spin_orbit_eV": 2.21, "dimensions_of_bonding": 3, "is_polar": false, "nearest_neighbours_Å": {"Cr–Cl": 2.37, "Sr–Cl": 2.89, "Tl–Cl": 3.13}, "neighbours": {"Tl": "6 Cl at 3.13 Å [TlCl₆ octahedron, angles 87 to 93°]", "Sr": "6 Cl at 2.89 Å", "Cr": "6 Cl at 2.37 Å [CrCl₆ octahedron]", "Cl": "1 Cr at 2.37 Å, 1 Sr at 2.89 Å and 1 Tl at 3.13 Å"}, "lowest_mixture_of_other_formulas": [{"formula": "Tl3Cr2Cl9", "space_group": "P6_3/mmc", "share_of_atoms": 0.518, "formation_energy_eV_per_atom": -1.353, "structure_is_from": "Alexandria"}, {"formula": "SrCl2", "space_group": "Pnma", "share_of_atoms": 0.333, "formation_energy_eV_per_atom": -2.857, "structure_is_by_analogy": true}, {"formula": "CrCl3", "space_group": "R-3", "share_of_atoms": 0.148, "formation_energy_eV_per_atom": -1.428, "structure_is_from": "the Materials Project"}], "energy_above_that_mixture_meV_per_atom": 77}, "notes_on_the_results": {"notes": ["Through its 6 Cl, Tl shares corners with 6 Sr and 6 Cr. Through its 6 Cl, Sr shares edges with 3 Cr, and corners with 6 Tl. Through its 6 Cl, Cr shares edges with 3 Sr, and corners with 6 Tl.", "The formation energy is relative to hcp Tl, fcc Sr (ferromagnetic in r²SCAN+rVV10, unlike the real metal; the moments lower that metal by about 8 meV per Sr atom), Cr's fitted energy and Cl₂'s fitted energy.", "The SrCl₂ in the mixture lies 9 meV per atom below a measured form, which is in space group Fm-3m (COD 1541509).", "The magnetic order is undecided, since the lowest states are too close to rank with confidence. The spins lie 7.0 Å or more apart and hardly couple, so they would be paramagnetic at all but the lowest temperatures.", "Occupations of the d shells' natural orbitals, out of 1 for each spin, with U = 1 eV on Cr: Cr, majority 0.98 × 3, 0.37 × 2 and minority 0.25 × 2, 0.08 × 3."]}, "run_times": {"relaxation_and_ground_state": ["The learned potential PET-OMat, first guess at the structure, which DFT may not use (18 atoms): 9 s on 4 vCPUs (AMD EPYC).", "Our DFT code, r²SCAN+U+rVV10 single point, 5 runs (18 atoms): from 17 s (18 k-points, light settings) to 33 s (18 k-points, spin-polarised, light settings) on 4 vCPUs (Intel Xeon), summing to 2.1 min.", "Our DFT code, r²SCAN+U+rVV10 single point, 4 runs (36 atoms, spin-polarised, light settings): from 17 s (9 k-points) to 42 s (16 k-points) on 16 vCPUs (Intel Xeon), summing to 2.1 min.", "Our DFT code, r²SCAN+U+rVV10 relaxation, 5 runs (spin-polarised): from 17 s (18 atoms, 32 k-points, 2 steps) to 92 s (36 atoms, 54 k-points, 2 steps) on 16 vCPUs, summing to 2.9 min.", "Our DFT code, r²SCAN+U+rVV10 single point with band energies, 3 runs (36 atoms, spin-polarised): from 37 s (12 k-points, bands at 11 k-points) to 2.3 min (54 k-points, bands at 57 k-points) on 16 vCPUs, summing to 3.5 min.", "Our DFT code, r²SCAN+U+rVV10+SOC single point with band energies (36 atoms, 12 k-points, bands at 11 k-points): 2.5 min on 16 vCPUs (Intel Xeon).", "Together these used 3.1 vCPU-hours."]}}